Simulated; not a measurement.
{"formula": "Sr2Pd6SiSb", "space_group": "C2/m", "property": "electric field gradients and quadrupole couplings", "method": {"name": "r²SCAN", "program": "our DFT code", "known_error": "In our tests on 74 crystals, 83 quadrupole couplings of various elements lay typically 10% from the measured ones, and within 25% four times in five, though small ones can be far off."}, "notes": ["The gradients are for atoms at rest. Vzz is the tensor's principal value of largest size. A coupling is the size of eQVzz/h, for the isotope's tabulated quadrupole moment Q (Stone, IAEA, INDC(NDS)-0833, 2021). A site's number counts its element's sites in the structure's order.", "Spin–orbit coupling is left out, which can move the gradients at and beside Sb. In our tests it moved some heavy elements' by next to nothing, and Bi's in Bi₂Se₃ by over half."], "caution": "Some of these results are doubtful; see the notes after them.", "structure": {"cell": {"a": 11.831, "b": 5.691, "c": 8.221, "beta": 128.78}, "sites": [["Sr", "4i", 0.2477, 0, 0.711], ["Pd", "4i", 0.2439, 0, 0.1222], ["Pd", "8j", 0.0227, 0.2459, 0.7881], ["Si", "2a", 0, 0, 0], ["Sb", "2d", 0, 0.5, 0.5]], "relaxed_in": "r²SCAN", "starting_structure": "a calculated one from the Alexandria database"}, "values": {"sites": {"Sr": {"Vzz_1e21_V_per_m2": 2.02, "asymmetry": 0.11, "isotope": "87Sr", "quadrupole_coupling_size_MHz": 14.9, "highest_NQR_line_MHz": 2.48}, "Pd1": {"Vzz_1e21_V_per_m2": -8.61, "asymmetry": 0.15, "isotope": "105Pd", "quadrupole_coupling_size_MHz": 137, "highest_NQR_line_MHz": 41.0}, "Pd2": {"Vzz_1e21_V_per_m2": -8.37, "asymmetry": 0.42, "isotope": "105Pd", "quadrupole_coupling_size_MHz": 134, "highest_NQR_line_MHz": 38.8}, "Si": {"Vzz_1e21_V_per_m2": -4.93, "asymmetry": 0.31}, "Sb": {"Vzz_1e21_V_per_m2": 9.75, "asymmetry": 0.32, "Vzz_axis": "at 69° to its shortest bond (to Pd)", "isotope": "121Sb", "quadrupole_coupling_size_MHz": 128, "highest_NQR_line_MHz": 37.7}}}, "ground_state": {"method": "r²SCAN", "program": "our DFT code", "energy_above_hull_meV_per_atom": 79, "magnetic_order": "none"}, "notes_on_the_results": {"notes": ["By Löwdin's projections, Sb's p orbital along the axis of Vzz holds 1.18 electrons, and the two across it 1.23 each on average. These counts move charge from anions to cations, so they compare only between sites with like neighbours, and to about 0.03 electron. In our tests an imbalance of under 0.2 electron followed the gradient poorly.", "The gradient at Pd1 and Pd2 is what is left of large parts that cancel. In our repeats of gradients over 0.3 × 10²¹ V/m² that passed our other checks, our DFT code's and VASP's sizes differed by over a quarter at 3 of 36 sites of Pd and 12 of 55 of Pt.", "At Sr, Pd1, Pd2 and Si, a coarser mesh of k-points may change the gradient by up to a quarter, or by 0.04 × 10²¹ V/m² where it is small."]}, "run_times": {"this_property": ["Our DFT code, r²SCAN single point with electric field gradients, 2 runs (10 atoms): 26 s (900 k-points) and 78 s (2,025 k-points) on 16 vCPUs (Intel Xeon).", "Our DFT code, r²SCAN single point (10 atoms, 420 k-points): 29 s on 16 vCPUs (Intel Xeon).", "Together these used 35 vCPU-minutes."]}}